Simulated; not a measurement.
{"formula": "Ba2MnSi2O7", "space_group": "P4_2/mnm", "property": "altermagnetism and spin splitting", "method": {"name": "r²SCAN+U (U = 1.7 eV on Mn)", "program": "dft", "known_error": "Its classing of a given order agreed with a second analysis for all 137 antiferromagnets in our tests, so it is as sure as the calculated order and structure."}, "notes": ["The remaining notes are on the crystal's structure and ground state.", "In our tests on oxides of divalent Mn or Ni, the gap in r²SCAN with a U was mostly too narrow, by up to 1.8 eV.", "r²SCAN+U can choose the wrong magnetic order, or give one to a crystal that really has none."], "caution": "The crystal's structure or ground state is in some doubt; see the notes after the results.", "structure": {"cell": {"a": 8.28, "c": 10.96}, "sites": [["Ba", "4f", 0.156, 0.156, 0], ["Ba", "4g", 0.3186, 0.6814, 0], ["Mn", "4d", 0, 0.5, 0.25], ["Si", "8j", 0.3652, 0.3652, 0.2162], ["O", "4e", 0, 0, 0.3342], ["O", "8j", 0.3641, 0.3641, 0.3626], ["O", "16k", 0.0779, 0.6968, 0.3482]], "relaxed_in": "r²SCAN+U (U = 1.7 eV on Mn)", "starting_structure": "a calculated one from the Open Quantum Materials Database"}, "values": {"is_altermagnet": false, "largest_spin_moment_within_a_sphere_μB": 4.09, "best_other_order_less_best_altermagnet_meV_per_magnetic_atom": -0.7}, "measured": ["Measured on Ba2MnSi2O7 (P-421m): ordered moment 4.1 μB (powder, for Mn, neutron diffraction at 0.53 TN)."], "ground_state": {"method": "r²SCAN+U", "program": "dft", "energy_above_hull_meV_per_atom": 7, "magnetic_order": "antiferromagnetic"}, "notes_on_the_results": {"notes": ["In the calculated order, spins are opposed in all of the Mn–Mn pairs at 5.48 Å and in all at 5.85 Å. The real crystal's pattern can be another.", "It isn't an altermagnet, since an inversion takes one spin's atoms to the other's, which makes the two spins' bands the same at every k-point. Of the orders that were searched, the best altermagnet lies 0.7 meV per Mn higher. That compares the best order of each sort on the structure and k-points of the search's rougher runs, and so leaves out what each gains by relaxing.", "The remaining notes are on the crystal's structure and ground state.", "The crystal lies 7 meV per atom above another structure of this formula, one from OQMD in space group P-42_1m."]}}